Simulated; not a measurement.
{"formula": "FrAmCl3", "space_group": "I4/mcm", "property": "refractive index and optical absorption", "method": {"name": "r²SCAN+rVV10 by independent particles, moved to HSE06's gap, without excitons, local fields, phonons or spin–orbit coupling", "program": "dft", "known_error": "In our test on PbTe, whose gap spin–orbit coupling nearly closes, this method falsely made it a solar cell of 28% efficiency."}, "notes": ["Spin–orbit coupling, which is left out, may change the gap and this spectrum.", "The onsets share the error of HSE06's gap. We have no test on such magnets, and in our tests on four magnetic dioxides of actinides HSE06 missed the measured gap by 0.3 eV on average.", "The remaining notes are on the crystal's structure and ground state.", "Nearly all the compounds of Am and Fr from which the hull is built are copies of like elements' compounds, so a missing competing phase is likelier than usual.", "A partly filled 5f shell has several states in r²SCAN, and a calculation can end in one that is up to 0.1 eV per atom above the lowest, with another gap and another ranking of the magnetic orders. In our tests against measurement, r²SCAN bound trivalent americium too weakly, by about 0.8 eV for each Am atom, and tetravalent by 0.4. So it can make americium divalent where it really isn't.", "The ground state's moments on americium are the spins alone, without the orbital moments that spin–orbit coupling brings. In trivalent americium, the usual kind, the orbital moment cancels the spin, so americium may really have no moment.", "r²SCAN puts the filled 5f levels of americium too high and the empty ones too low, so the real gap may be much wider than r²SCAN's, as it was by 1.5 to 2 eV in our tests of three dioxides.", "The ground state's two gaps alone don't show whether spin–orbit coupling has inverted the bands.", "With spin–orbit coupling a gap in r²SCAN+rVV10 is usually too narrow, unless the bands are inverted, so it needn't be nearer the real one than the gap without.", "r²SCAN+rVV10 can choose the wrong magnetic order, or give one to a crystal that really has none."], "caution": "Some of these results are doubtful; see the notes after them.", "structure": {"cell": {"a": 7.824, "c": 11.344}, "sites": [["Fr", "4b", 0, 0.5, 0.25], ["Am", "4c", 0, 0, 0], ["Cl", "4a", 0, 0, 0.25], ["Cl", "8h", 0.2017, 0.7017, 0]], "relaxed_in": "r²SCAN+rVV10", "starting_structure": "a guess, made by putting other elements into another crystal's structure, with its cell estimated from like compounds, by learned potentials and a fit to DFT's volumes"}, "values": {"refractive_index_at_long_wavelengths": 1.84, "electronic_permittivity": 3.37, "refractive_index_at_589_nm": 1.98, "refractive_index_at_589_nm_by_polarisation": {"across c": 1.97, "along c": 2.0}, "birefringence_at_long_wavelengths": 0.01, "birefringence_at_589_nm": 0.03, "abbe_number": null, "onset_of_direct_absorption_at_1_per_μm_eV": 2.36, "onset_above_band_gap_eV": 0.43, "onset_of_direct_absorption_at_10_per_μm_eV": 2.73, "direct_absorption_at_589_nm_per_μm": 0.35, "efficiency_of_an_ideal_solar_cell_0.5_μm_thick_by_direct_absorption_percent": 15.1}, "ground_state": {"method": "r²SCAN+rVV10", "program": "dft", "energy_above_hull_meV_per_atom": 13, "magnetic_order": "ferromagnetic"}, "notes_on_the_results": {"notes": ["Spin–orbit coupling takes much of r²SCAN+rVV10's gap, so this spectrum, which lacks it, may be far from the real one.", "Every transition is moved up by 1.19 eV, which makes the least direct gap 1.93 eV, as in HSE06. That is also its band gap.", "The transition across r²SCAN+rVV10's least direct gap, at Γ, is weak: its Kane energy 2|p|²/m is 0.16 eV, as a mean over polarisations (0.15 across c and 0.19 along c). That is summed over the 3 transitions within about 0.03 eV of the lowest. The first transition at that point whose mean Kane energy is 1 eV or more lies 2.18 eV higher.", "Direct absorption that is under 1 per μm, but can still matter in a thick piece, begins at the least direct gap of 1.93 eV.", "The polarisations' onsets lie close together: their spread, from where one reaches 1 per μm to where all do, is 0.03 eV.", "Up to 9 eV, the mean ε₂, smoothed by 0.1 eV, has peaks of 1.7 at 3.6 eV and 0.50 at 4.8 eV.", "Light of 589 nm lies above the direct gap, so the index there is the real part of a complex one, which we haven't tested and which can change fast with the wavelength. The mean index rises by 0.2581 from 656 to 486 nm, for an Abbe number of 3.8, which doesn't count, since the crystal absorbs at or near those wavelengths.", "Sunlight (AM1.5G) offers 16.3 mA/cm² above the band gap of 1.93 eV, of which a film 500 nm thick on a mirror, with no reflection at its front, absorbs 10.2. With only the radiative loss of a perfect absorber with that gap, a film's efficiency would be 15.1%. That is as uncertain as the absorption near the edge.", "The shift exceeds the gap that it corrects, so the strength of the absorption near the edge is uncertain. Where that absorption is strong, the index is uncertain too, even at long wavelengths. In a magnet one shift for all transitions is crude, and those within an ion's own shell, which colour many such crystals, are missing. With Am, spin–orbit coupling could lower the edge by anything from almost nothing to about 1.2 eV, and no value from this spectrum is corrected for that. If p, d or f levels of Am form a band edge, spin–orbit coupling mixes them, which can brighten a weak or forbidden transition, though not one that parity forbids. r²SCAN+rVV10 misplaces the f levels of Am, so the transitions from or to them are unreliable."]}, "run_times": {"this_property": ["HSE06 single point with band energies (10 atoms, 3×3×3 k-mesh, bands at 4 k-points, spin-polarised): 3.8 min on 32 vCPUs (Intel Xeon).", "PBEsol+U single point (10 atoms, 2×2×2 k-mesh, spin-polarised): 10 s on 4 vCPUs (Intel Xeon).", "HSE06 single point (10 atoms, 3×3×3 k-mesh, spin-polarised): 95 s on 16 vCPUs (Intel Xeon).", "r²SCAN+rVV10 single point with independent-particle optics, 2 runs (10 atoms, 128 k-points, spin-polarised): 2.0 min (1 k-point for the optics, 42 empty bands) and 16 min (84 empty bands, k·p interpolation between the k-points) on 4 vCPUs (Intel Xeon).", "Together these used 3.7 vCPU-hours."]}}